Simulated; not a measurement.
{"series": "Ions by the loss of X from SiH2IX, in the gas", "what_changes": "the ligand X", "about": "These values are gathered from the members' own records, and the series may have further members that aren't given here. A pair of members is compared in the methods that have both. The methods disagree on it if two put it in opposite orders, each by more than any stated margin, and it's otherwise too close to tell if one is within that margin. Signs are counted likewise. A percentage is null where the mean size is within the margin. Agreement between methods doesn't show that they're right.", "quantities": [{"quantity": "the threshold at 0 K of dissociative attachment, with the electron on what is lost, in eV", "methods_and_checks": ["A threshold is the least energy that an electron has to bring for the parts at rest, with no barrier or resonance calculated, and a negative one means that the step gives out energy. Single points in PySCF, in a triple-zeta basis with diffuse functions (quadruple zeta for CCSD(T)), on ωB97X-D3(BJ) structures, with a shared spin–orbit shift and, unless the value is vertical, zero-point energy. A member may never have been made. Each ion has the lowest form that any start reached. Other isomers weren't searched for, and may lie lower. Thresholds of attachment aren't checked against measurements."], "members": [{"member": "e⁻ + SiH2FI → SiH2I + F⁻ (X = F)", "ωB97M-V": 3.09, "PBE0-D3(BJ)": 2.93, "r²SCAN-D4": 2.95, "B2GP-PLYP-D3(BJ)": 3.0, "CCSD(T)": 3.08}, {"member": "e⁻ + SiH2ClI → SiH2I + Cl⁻ (X = Cl)", "ωB97M-V": 1.06, "PBE0-D3(BJ)": 0.96, "r²SCAN-D4": 0.89, "B2GP-PLYP-D3(BJ)": 1.0, "CCSD(T)": 1.04}, {"member": "e⁻ + SiH2BrI → SiH2I + Br⁻ (X = Br)", "ωB97M-V": 0.61, "PBE0-D3(BJ)": 0.53, "r²SCAN-D4": 0.45, "B2GP-PLYP-D3(BJ)": 0.58, "CCSD(T)": 0.56}], "agreement": {"margin": 0.05, "all methods": {"on_each_member's_sign": {"agree": 3, "disagree": 0}, "on_each_pair's_order": {"agree": 3, "disagree": 0}}, "PBE0-D3(BJ) against ωB97M-V": {"on_each_member's_sign": {"agree": 3, "disagree": 0}, "on_each_pair's_order": {"agree": 3, "disagree": 0}, "mean_difference": -0.113, "mean_absolute_difference_as_percent_of_the_mean_size": 7.1, "mean_absolute_difference_in_changes_between_members_as_percent_of_their_mean_size": 3.2}, "r²SCAN-D4 against ωB97M-V": {"on_each_member's_sign": {"agree": 3, "disagree": 0}, "on_each_pair's_order": {"agree": 3, "disagree": 0}, "mean_difference": -0.157, "mean_absolute_difference_as_percent_of_the_mean_size": 9.9, "mean_absolute_difference_in_changes_between_members_as_percent_of_their_mean_size": 1.2}, "B2GP-PLYP-D3(BJ) against ωB97M-V": {"on_each_member's_sign": {"agree": 3, "disagree": 0}, "on_each_pair's_order": {"agree": 3, "disagree": 0}, "mean_difference": -0.06, "mean_absolute_difference_as_percent_of_the_mean_size": 3.8, "mean_absolute_difference_in_changes_between_members_as_percent_of_their_mean_size": 2.4}, "CCSD(T) against ωB97M-V": {"on_each_member's_sign": {"agree": 3, "disagree": 0}, "on_each_pair's_order": {"agree": 3, "disagree": 0}, "mean_difference": -0.0267, "mean_absolute_difference_as_percent_of_the_mean_size": 1.7, "mean_absolute_difference_in_changes_between_members_as_percent_of_their_mean_size": 1.6}}}, {"quantity": "the threshold at 0 K of dissociative ionisation, in eV", "methods_and_checks": ["A threshold is the least energy that an electron has to bring for the parts at rest, with no barrier or resonance calculated, and a negative one means that the step gives out energy. Single points in PySCF, in a triple-zeta basis with diffuse functions (quadruple zeta for CCSD(T)), on ωB97X-D3(BJ) structures, with a shared spin–orbit shift and, unless the value is vertical, zero-point energy. A member may never have been made. Each ion has the lowest form that any start reached. Other isomers weren't searched for, and may lie lower. The check that follows covers only the members that are marked as within it. On 16 measured thresholds of dissociative ionisation (of halomethanes, three hydrides and three carbonyls), ωB97M-V is off by a mean of 0.25 eV (2.1%), which passes the limit of 3% that was set beforehand, as do its trends."], "members": [{"member": "e⁻ + SiH2FI → SiH2I⁺ + F + 2 e⁻ (X = F)", "ωB97M-V": 13.99, "PBE0-D3(BJ)": 13.88, "r²SCAN-D4": 14.03, "B2GP-PLYP-D3(BJ)": 13.93, "CCSD(T)": 14.03}, {"member": "e⁻ + SiH2ClI → SiH2I⁺ + Cl + 2 e⁻ (X = Cl)", "ωB97M-V": 12.21, "PBE0-D3(BJ)": 12.22, "r²SCAN-D4": 12.26, "B2GP-PLYP-D3(BJ)": 12.09, "CCSD(T)": 12.17}, {"member": "e⁻ + SiH2BrI → SiH2I⁺ + Br + 2 e⁻ (X = Br)", "ωB97M-V": 11.41, "PBE0-D3(BJ)": 11.53, "r²SCAN-D4": 11.57, "B2GP-PLYP-D3(BJ)": 11.38, "CCSD(T)": 11.43}], "agreement": {"margin": 0.05, "all methods": {"on_each_member's_sign": {"agree": 3, "disagree": 0}, "on_each_pair's_order": {"agree": 3, "disagree": 0}}, "PBE0-D3(BJ) against ωB97M-V": {"on_each_member's_sign": {"agree": 3, "disagree": 0}, "on_each_pair's_order": {"agree": 3, "disagree": 0}, "mean_difference": 0.00667, "mean_absolute_difference_as_percent_of_the_mean_size": 0.6, "mean_absolute_difference_in_changes_between_members_as_percent_of_their_mean_size": 8.9}, "r²SCAN-D4 against ωB97M-V": {"on_each_member's_sign": {"agree": 3, "disagree": 0}, "on_each_pair's_order": {"agree": 3, "disagree": 0}, "mean_difference": 0.0833, "mean_absolute_difference_as_percent_of_the_mean_size": 0.7, "mean_absolute_difference_in_changes_between_members_as_percent_of_their_mean_size": 4.7}, "B2GP-PLYP-D3(BJ) against ωB97M-V": {"on_each_member's_sign": {"agree": 3, "disagree": 0}, "on_each_pair's_order": {"agree": 3, "disagree": 0}, "mean_difference": -0.07, "mean_absolute_difference_as_percent_of_the_mean_size": 0.6, "mean_absolute_difference_in_changes_between_members_as_percent_of_their_mean_size": 3.5}, "CCSD(T) against ωB97M-V": {"on_each_member's_sign": {"agree": 3, "disagree": 0}, "on_each_pair's_order": {"agree": 3, "disagree": 0}, "mean_difference": 0.00667, "mean_absolute_difference_as_percent_of_the_mean_size": 0.3, "mean_absolute_difference_in_changes_between_members_as_percent_of_their_mean_size": 3.1}}}, {"quantity": "the threshold at 0 K of dissociative attachment, with the electron on what remains, in eV", "methods_and_checks": ["A threshold is the least energy that an electron has to bring for the parts at rest, with no barrier or resonance calculated, and a negative one means that the step gives out energy. Single points in PySCF, in a triple-zeta basis with diffuse functions (quadruple zeta for CCSD(T)), on ωB97X-D3(BJ) structures, with a shared spin–orbit shift and, unless the value is vertical, zero-point energy. A member may never have been made. Each ion has the lowest form that any start reached. Other isomers weren't searched for, and may lie lower. Thresholds of attachment aren't checked against measurements."], "members": [{"member": "e⁻ + SiH2FI → SiH2I⁻ + F (X = F)", "ωB97M-V": 4.17, "PBE0-D3(BJ)": 4.07, "r²SCAN-D4": 4.23, "B2GP-PLYP-D3(BJ)": 4.29, "CCSD(T)": 4.24}, {"member": "e⁻ + SiH2ClI → SiH2I⁻ + Cl (X = Cl)", "ωB97M-V": 2.38, "PBE0-D3(BJ)": 2.41, "r²SCAN-D4": 2.46, "B2GP-PLYP-D3(BJ)": 2.45, "CCSD(T)": 2.38}, {"member": "e⁻ + SiH2BrI → SiH2I⁻ + Br (X = Br)", "ωB97M-V": 1.58, "PBE0-D3(BJ)": 1.72, "r²SCAN-D4": 1.77, "B2GP-PLYP-D3(BJ)": 1.75, "CCSD(T)": 1.64}], "agreement": {"margin": 0.05, "all methods": {"on_each_member's_sign": {"agree": 3, "disagree": 0}, "on_each_pair's_order": {"agree": 3, "disagree": 0}}, "PBE0-D3(BJ) against ωB97M-V": {"on_each_member's_sign": {"agree": 3, "disagree": 0}, "on_each_pair's_order": {"agree": 3, "disagree": 0}, "mean_difference": 0.0233, "mean_absolute_difference_as_percent_of_the_mean_size": 3.3, "mean_absolute_difference_in_changes_between_members_as_percent_of_their_mean_size": 9.3}, "r²SCAN-D4 against ωB97M-V": {"on_each_member's_sign": {"agree": 3, "disagree": 0}, "on_each_pair's_order": {"agree": 3, "disagree": 0}, "mean_difference": 0.11, "mean_absolute_difference_as_percent_of_the_mean_size": 4.1, "mean_absolute_difference_in_changes_between_members_as_percent_of_their_mean_size": 5.0}, "B2GP-PLYP-D3(BJ) against ωB97M-V": {"on_each_member's_sign": {"agree": 3, "disagree": 0}, "on_each_pair's_order": {"agree": 3, "disagree": 0}, "mean_difference": 0.12, "mean_absolute_difference_as_percent_of_the_mean_size": 4.4, "mean_absolute_difference_in_changes_between_members_as_percent_of_their_mean_size": 3.9}, "CCSD(T) against ωB97M-V": {"on_each_member's_sign": {"agree": 3, "disagree": 0}, "on_each_pair's_order": {"agree": 3, "disagree": 0}, "mean_difference": 0.0433, "mean_absolute_difference_as_percent_of_the_mean_size": 1.6, "mean_absolute_difference_in_changes_between_members_as_percent_of_their_mean_size": 2.7}}}]}